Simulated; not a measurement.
{"fragment": "Al(CH3CH(CH2)CH3)Cl", "formula": "AlC4H9Cl", "abbreviations": {"CH3CH(CH2)CH3": "isobutyl, C4H9"}, "face": "θ-CuAl₂(101)", "about": "Part of a network of reactions for the thermal atomic layer deposition of CuAl2 on itself. The slab was cut from the crystal at rev-vdW-DF2's lattice (a = 6.044, c = 4.870 Å), and is 6.3 Å thick, with its lowest 42% of atoms held and Al and Cu outermost. In rev-vdW-DF2 its surface energy is 20% above that of the lowest face that was tried, (001), at chemical potentials midway between those of the film's equilibria with its two neighbouring solids. In rev-vdW-DF2's tests of this slab with Cl, CO and an adatom, a finer k-mesh than the energies' moved an energy of adsorption by up to 0.03 eV (2.5%), a wider cell (where the site was the same) by 0.01 eV (1.1%), and more held layers by 0.11 eV (10.4%), where the percentages are of those energies' mean size. By rev-vdW-DF2's static energies this ending would take up more Al even at the film's Al-poor limit, so a lone fragment here binds to a face that would probably be partly covered. The film is taken to be this form of the crystal, though it may grow in another, or be amorphous.", "method": "Plane-wave PAW DFT. rev-vdW-DF2 made the structures and vibrations, from starts that learned potentials proposed, and r²SCAN+rVV10, optB88-vdW and RPBE are single points on those structures. optB88-vdW is close kin to rev-vdW-DF2, so their agreement shows little, and RPBE has no dispersion, so it binds large fragments too weakly. A star marks what is adsorbed. Each fragment is alone in its cell on a clean face, where a film that grows is crowded and rough. Energies are electronic, with no zero-point energy unless they say so. The slab is Al48Cu24, with its lowest 30 atoms held, in a cell of 1.41 nm² by 25 Å, with a dipole correction. Its k-mesh is 2×2 shifted for structures and 3×3 shifted for energies, which are extrapolated from a Gaussian smearing of 0.2 eV. Each energy had a search for lower electronic states. rev-vdW-DF2's also tested for a magnet, and the other methods have spin only where it found one. Free molecules and solids were relaxed in rev-vdW-DF2 too, in cells and meshes of their own, and each method has one cutoff for them and the slab. Atoms count as bonded within 1.22 times the sum of their covalent radii plus 0.1 Å, and hollows of different stacking aren't told apart. Wavenumbers are with the slab held still, so by the reduced mass the stretch of a bond to one of its atoms is too low, by up to about half where that atom is much the lighter.", "search": "The learned potential PET-MAD relaxed 112 starts, which were made by docking it at random sites. It then tried 96 changes to the lowest. Another learned potential relaxed 144 more starts. DFT relaxed 5 of the proposed structures.", "known_errors": ["Against 9 binding energies of H, O and small molecules on Ru, Rh and Ir, derived from measurements, the mean absolute error was 0.33 eV (29% of the mean size) in rev-vdW-DF2, 0.49 (43%) in r²SCAN+rVV10, 0.33 (29%) in optB88-vdW and 0.29 (25%) in RPBE. In rev-vdW-DF2, all of them were too strong. RPBE's error is mostly that of NH₃ and two alkanes, which it binds too weakly or not at all. In rev-vdW-DF2, 7 differences between them of over 0.2 eV (0.61 on average) were 25% off, and 100% had the right sign. So rev-vdW-DF2 missed our pass mark (0.2 eV and 25%, with differences under 50% off and 85% right in sign). Trends between faces are barely tested. No measured case had a halogen, a precursor or a large ligand, or was on Mo or a compound.", "In all 26 whole reactions that were checked against tabulated enthalpies (of metal halides, carbonyls and RuO₄), all four methods put the way from the gaseous precursor to the film too far uphill, by a mean 1.6 to 1.9 eV a molecule (47% to 57% of the mean size). Their spread doesn't show this error, and how it's shared among the steps is unknown.", "A random 75 early fragments were searched again, about three times as hard and from another seed. In rev-vdW-DF2 that found a state over 0.1 eV lower (3% of a mean formation energy) in 6 of them, by at most 0.8 eV. The larger ones among them had had about 50 to 65 starts on PET-MAD, where later ones have 112."], "first_starts_that_became_something_else_on_PET-MAD": {"Al(CH3CH(CH2)CH3)* + Cl*": 9, "AlCl* + CH3CH(CH2)CH3*": 1}, "formation_energy_eV": {"reaction": "Al(solid) + 4 CH4(g) + HCl(g) → Al(CH3CH(CH2)CH3)Cl* + 4 H2(g)", "rev-vdW-DF2": 0.42, "r²SCAN+rVV10": 0.62, "optB88-vdW": 0.18, "RPBE": 1.8, "range": "1.62 eV, 215% of their mean size (0.44 eV without RPBE)", "signs": "agree"}, "in_rev-vdW-DF2": {"bonded": "Al to 1 Al and 1 Cu; Cl to 1 Al", "bonds_to_the_slab_Å": {"Al1–Cu(s)": [2.38], "Al1–Al(s)": [2.78], "Cl15–Al(s)": [2.78]}, "own_bonds_Å": {"Al1–C2": 1.97, "C2–C5": 1.54, "C5–C7": 1.53, "C5–C11": 1.53, "Al1–Cl15": 2.23}, "bader_charge_e": 0.16, "bader_charges_e": {"Al1": 1.74, "C2": -0.68, "C5": 0.08, "C7": 0.03, "C11": 0.01, "Cl15": -0.85}, "work_function_eV": {"clean": 4.6, "with_it": 4.51}, "d_band_centre_of_the_bonded_atoms_when_clean_eV": -3.3, "largest_move_of_a_slab_atom_Å": 0.2, "wavenumbers_cm-1": "27 30 53 55 61 84 104 141 182 193 233 265 336 366 389 419 612 640 803 894 929 936 987 1040 1136 1153 1177 1300 1302 1346 1364 1382 1422 1434 1446 1449 2827 2898 2904 2928 2943 2962 2988 2994 3000", "poses_and_their_eV_above_it_on_the_structures_mesh": [["Al to 1 Al and 1 Cu; Cl to 1 Al", 0.0], ["Al to 1 Al and 1 Cu; Cl to 1 Al", 0.03], ["Al to 1 Al and 1 Cu", 0.04], ["Al to 1 Al and 1 Cu; Cl to 1 Al", 0.05]], "structure_Å": "Al1 0.00 0.00 1.86; C2 1.11 0.23 3.47; H3 1.44 -0.79 3.75; H4 0.49 0.59 4.31; C5 2.33 1.15 3.26; H6 2.82 0.88 2.30; C7 3.37 0.97 4.37; H8 2.95 1.23 5.35; H9 4.25 1.61 4.19; H10 3.72 -0.08 4.41; C11 1.90 2.61 3.16; H12 1.42 2.94 4.10; H13 1.17 2.77 2.35; H14 2.76 3.27 2.97; Cl15 -1.91 -1.05 2.29; Cu(s) 0.89 -0.13 -0.35; Al(s) -0.54 1.95 -0.06; Al(s) -3.37 -1.77 0.04"}, "run_times": ["a search for a fragment's poses with the learned potential PET-MAD (87 atoms): 968 s on 16 vCPUs (Intel Xeon).", "relaxations with a learned potential, and not DFT (87 atoms): 46 s on one shared H100.", "rev-vdW-DF2 relaxation of a slab, 6 runs (72 to 87 atoms): 53 to 336 s each on 16 vCPUs (AMD EPYC, Intel Xeon).", "rev-vdW-DF2 single point on a slab, with a search for lower electronic states, 4 runs (72 to 87 atoms): 18 to 398 s each on 16 vCPUs (AMD EPYC, Intel Xeon).", "r²SCAN+rVV10 single point on a slab, with a search for lower electronic states, 2 runs (72 to 87 atoms): 137 to 322 s each on 16 vCPUs (AMD EPYC, Intel Xeon).", "optB88-vdW single point on a slab, with a search for lower electronic states, 2 runs (72 to 87 atoms): 32 to 60 s each on 16 vCPUs (AMD EPYC, Intel Xeon).", "RPBE single point on a slab, with a search for lower electronic states, 2 runs (72 to 87 atoms): 27 to 39 s each on 16 vCPUs (AMD EPYC).", "rev-vdW-DF2 force constants of an adsorbate by finite differences in the DFT code, 3 runs (87 atoms): 439 to 665 s each on 16 vCPUs (AMD EPYC, Intel Xeon)."]}